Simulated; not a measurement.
{"formula": "TaMnGe", "space_group": "Pnma", "property": "plasma frequency and Fermi velocity", "method": {"name": "r²SCAN", "program": "The DFT code and BoltzTraP2 26.3.1", "known_error": "In our tests on 28 metals, its plasma frequencies missed the measured ones by 13% in the median and were mostly too high, most of all in the magnets Fe and FeSn, at 1.7 and 2.6 times the measured."}, "notes": ["BoltzTraP2 interpolated the bands from 525 irreducible k-points. The sums over the Fermi surface are at 300 K, without spin–orbit coupling. The plasma frequency is Drude's, unscreened. All electrons are taken to have one mean free path λ, which isn't calculated. Correlations that make electrons heavier are left out.", "These are the figures of the magnetic order that is given, and can change much with that order.", "The remaining notes are on the crystal's structure and ground state.", "r²SCAN can give a metal moments that are too large, or that the real one lacks, and can choose the wrong order."], "structure": {"cell": {"a": 6.414, "b": 3.598, "c": 7.644}, "sites": [["Ta", "4c", 0.0409, 0.25, 0.1734], ["Mn", "4c", 0.1365, 0.25, 0.5621], ["Ge", "4c", 0.258, 0.25, 0.8691]], "relaxed_in": "r²SCAN", "starting_structure": "a calculated one from the Open Quantum Materials Database"}, "values": {"plasma_frequency_eV": 2.31, "rms_fermi_velocity_1e5_m_per_s": 3.07, "resistivity_times_mean_free_path_1e-16_ohm_m2": 30.6, "lowest_plasma_frequency_eV": 2.19, "highest_plasma_frequency_eV": 2.49, "resistivity_times_mean_free_path_along_best_axis_1e-16_ohm_m2": 26.3, "resistivity_times_mean_free_path_along_worst_axis_1e-16_ohm_m2": 33.6, "spin_polarisation_of_current_percent": -22}, "ground_state": {"method": "r²SCAN", "program": "dft", "energy_above_hull_meV_per_atom": 0, "magnetic_order": "ferromagnetic"}, "notes_on_the_results": {"notes": ["The plasma frequency is 2.49 eV along b, 2.25 along c and 2.19 along a, with a root mean square of 2.31.", "The resistivity times λ is 26.3 × 10⁻¹⁶ Ω m² along b, 33.2 along c and 33.6 along a, with a harmonic mean of 30.6.", "The mean plasma frequency is 1.45 eV for the majority spin and 1.81 eV for the minority spin, which add in squares. In these sums the two spins have 0.13 and 0.19 states per eV and atom, with root-mean-square velocities of 2.98 and 3.13 × 10⁵ m/s. With one relaxation time, the current's spin polarisation is 22%, in favour of the minority spin."]}, "run_times": {"this_property": ["r²SCAN single point with band energies, 5 runs (12 atoms, 500 k-points, spin-polarised): from 25 s (bands at 320 k-points) to 56 s (bands at 525 k-points) on 16 vCPUs, summing to 3.2 min.", "BoltzTraP2, band interpolation and Boltzmann transport, 3 runs (12 atoms): from 5 s (12 bands, 84 irreducible k-points) to 5 s (13 bands, 525 irreducible k-points) on 4 vCPUs (Intel Xeon), summing to 15 s.", "Together these used 53 vCPU-minutes."]}}